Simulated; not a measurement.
{"formula": "RbBiClF3", "space_group": "C2/m", "property": "orbital make-up of the electronic states", "method": {"name": "r²SCAN, with Löwdin's projections of the states", "program": "our DFT code", "known_error": "In our tests on 61 crystals, our DFT code and VASP agreed within 0.05 eV on a centre and 1 point on a share nine times in ten, but another choice of orbitals often changes a share by 10 to 60% of itself, and typically moves a centre by 0.1 eV, or by 0.3 for an early metal's d and 0.7 for a metal's p."}, "notes": ["Our DFT code projects the states on free atoms' orbitals, made orthogonal by Löwdin's method, and our own script averages over energy, so counts and shares are approximate.", "A shell's centre is the mean energy of the middle 80% of its filled states, over all its element's atoms, and its marks are the means around their 10% and 90% points. Its count includes its share of the bonds, so a formally empty shell has one too.", "What a shell has below the lowest energy that is counted, as in the 2s bands of N, O and F, is left out, so its count can be short.", "Energies are from the valence-band top, and states are counted down to −12 eV, or −17 for Rb 4p and Bi 6s. A shell may have gaps between its marks, so its centre is a mean and needn't be a level. Weight in a distant band can pull a mark far out, and the centre too.", "The shares of the highest filled and the lowest empty state are means over any states that are degenerate with them. Those within 0.3 eV can differ, since a flatter band nearby can outweigh that state.", "The rest of the states lies in shells that aren't named, such as most elements' outer s, or in no orbital, as between the atoms. Most metals' empty p shells aren't projected on, so their neighbours' counts and shares take in part of that weight.", "These states are calculated without spin–orbit coupling, which would split Bi 6p and Rb 4p.", "The remaining notes are on the crystal's structure and ground state.", "Without spin–orbit coupling, the gap in r²SCAN of a compound of Pb, Bi or Po can be far wider than the real one, as it is in PbTe and Bi₂Te₃.", "With spin–orbit coupling a gap in r²SCAN is usually too narrow, so it needn't be nearer the real one than the gap without."], "values": {"filled_shells": {"Rb 4p": {"electrons_per_atom": 6.0, "centre_eV": -8.03, "lower_mark_eV": -8.2, "upper_mark_eV": -7.9}, "Bi 6s": {"electrons_per_atom": 1.8, "centre_eV": -7.67, "lower_mark_eV": -9.4, "upper_mark_eV": -0.6}, "Bi 6p": {"electrons_per_atom": 1.1, "centre_eV": -3.48, "lower_mark_eV": -4.7, "upper_mark_eV": -1.5}, "Cl 3p": {"electrons_per_atom": 5.6, "centre_eV": -0.74, "lower_mark_eV": -2.3, "upper_mark_eV": -0.1}, "F 2p": {"electrons_per_atom": 5.7, "centre_eV": -2.78, "lower_mark_eV": -4.5, "upper_mark_eV": -1.9}}, "shares_within_0.3_eV_of_the_valence_band_top_percent": {"Cl 3p": 68, "F 2p": 17, "Bi 6s": 13, "Bi 6p": 1, "the rest": 1}, "shares_within_0.3_eV_of_the_conduction_band_bottom_percent": {"Bi 6p": 68, "F 2p": 12, "Cl 3p": 1, "the rest": 19}, "shares_of_the_highest_filled_state_percent": {"Cl 3p": 69, "F 2p": 16, "Bi 6s": 13, "Bi 6p": 1, "the rest": 1}, "shares_of_the_lowest_empty_state_percent": {"Bi 6p": 65, "F 2p": 11, "Cl 3p": 1, "the rest": 23}}, "structure": {"cell": {"a": 14.648, "b": 4.313, "c": 9.204, "beta": 103.71}, "sites": [["Rb", "4i", 0.1153, 0, 0.4069], ["Bi", "4i", 0.3541, 0, 0.1923], ["Cl", "4i", 0.1534, 0, 0.0673], ["F", "4i", 0.1303, 0, 0.7266], ["F", "4i", 0.3083, 0, 0.393], ["F", "4i", 0.4957, 0, 0.3178]], "relaxed_in": "r²SCAN", "starting_structure": "a calculated one from the Alexandria database"}, "ground_state": {"method": "r²SCAN", "program": "our DFT code", "energy_above_hull_meV_per_atom": 37, "magnetic_order": "none"}, "notes_on_the_results": {"notes": ["The highest energy at which Rb 4p holds most of the states is −7.81 eV, and the next band begins 2.70 eV above that.", "The remaining notes are on the crystal's structure and ground state.", "The crystal's relaxation began in space group P-1 with 12 atoms in the primitive cell, and ended within 0.03 Å of the higher symmetry of space group C2/m."]}, "run_times": {"this_property": ["Our DFT code, r²SCAN single point with density of states (12 atoms, 72 k-points, 784-point k-mesh for the density of states): 71 s on 16 vCPUs (Intel Xeon)."]}}